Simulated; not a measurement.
{"formula": "BiSn3Se6", "space_group": "P2_1/m", "property": "surface energy and work function", "of": {"face": "(1 0 0)", "terminations": ["Sn, with Se (out of SnSe) at 0.56 Å, Se at 1.88 Å, Bi at 2.51 Å and Se at 3.82 Å beneath it as cut", "Sn, with Se at 0.34 Å, Se at 2.67 Å, Sn (out of SnSe) at 2.97 Å, Se at 3.29 Å and Sn at 5.30 Å beneath it as cut"]}, "method": {"name": "r²SCAN+rVV10 on a slab", "program": "dft", "known_error": "In our r²SCAN tests, work functions were 0.2 eV too low on average and up to 0.7 (37 faces of 16 crystals), and five elements' mean surface energies within 21% of measurement; compounds' are untested."}, "notes": ["The surface stress is rough: in our test on one face of a metal, it went from 0.8 to 1.9 N/m with the mesh and the thickness.", "Layers, chains or molecules can stay where the learned potential left them, with forces under the limit, so the outer atoms' moves are unsure.", "The cut isn't flat, but goes round some atoms.", "The slab's two sides differ, so its energy and stress are their means, and any pair of numbers is in the order of the terminations.", "The slab is bare and stoichiometric. A learned potential (PET-OMat) chose its cut and starting positions, from which r²SCAN+rVV10 relaxed it, with its middle held. A reconstruction may have been missed, and no other thickness was tried.", "The values leave out spin–orbit coupling."], "structure": {"cell": {"a": 10.384, "b": 3.969, "c": 13.64, "beta": 100.86}, "sites": [["Bi", "2e", 0.1706, 0.25, 0.4569], ["Sn", "2e", 0.3543, 0.25, 0.9277], ["Sn", "2e", 0.5832, 0.25, 0.6834], ["Sn", "2e", 0.9368, 0.25, 0.2083], ["Se", "2e", 0.0423, 0.25, 0.6337], ["Se", "2e", 0.0961, 0.25, 0.9338], ["Se", "2e", 0.2319, 0.25, 0.2569], ["Se", "2e", 0.6145, 0.25, 0.9292], ["Se", "2e", 0.6379, 0.25, 0.4868], ["Se", "2e", 0.6747, 0.25, 0.2128]], "relaxed_in": "r²SCAN+rVV10", "starting_structure": "a calculated one from the Alexandria database", "slab": {"atoms": 40, "thickness_A": 20.4, "surface_cell": {"a": 3.97, "b": 13.64, "gamma": 90.0}}}, "values": {"mean_surface_energy_J_per_m2": 0.33, "work_function_eV": [4.95, 4.54], "mean_tensile_surface_stress_averaged_over_directions_N_per_m": 0.5, "outer_atoms_move_out_from_slab_middle_A": [{"Sn": -0.42}, {"Sn": -0.01}]}, "ground_state": {"method": "r²SCAN+rVV10", "program": "dft", "energy_above_hull_meV_per_atom": 42, "magnetic_order": "none"}, "notes_on_the_results": {"notes": ["The cut breaks 5.5 Sn–Se (2.91 to 3.01 Å) bonds per nm², besides 1.8 Sn–Se (3.31 Å) contacts, for the two new faces together.", "Another cut of this face gives 0.34 J/m²."]}, "run_times": {"this_property": ["The learned potential PET-OMat, first guess at the structure, which DFT may not use (20 atoms): 15 s on 4 vCPUs (AMD EPYC).", "The learned potential PET-OMat, screening and relaxations of candidate slabs, 4 runs: from 66 s (at most 112 atoms, 1 face) to 5.1 min (at most 112 atoms, 13 faces) on 16 vCPUs (AMD EPYC), summing to 12 min.", "r²SCAN+rVV10 relaxation in a fixed cell, 5 runs (cell with vacuum): from 84 s (20 atoms, 40 k-points, 8 steps) to 3.7 min (40 atoms, 30 k-points, 11 steps) on 16 vCPUs, summing to 9.6 min.", "r²SCAN+rVV10 single point, 8 runs: from 34 s (20 atoms, 448 k-points) to 4.0 min (40 atoms, 56 k-points, cell with vacuum) on 16 vCPUs, summing to 12 min.", "Together these used 8.9 vCPU-hours.", "These runs were for 5 cuts of its faces together."]}}